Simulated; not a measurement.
{"formula": "CaAgSe2", "space_group": "P4/mmm", "property": "relaxed structure and formation energy", "method": {"name": "r²SCAN", "program": "dft", "known_error": "On compounds other than oxides and halides in our tests, it missed measured formation enthalpies by 0.06 eV per atom and volumes by 1.6% on average. Its competing phases and elements may have used any of our builds. Put on one zero, their energies agreed within 0.13 meV per atom in nine of ten, but about one magnetic run in fifty ended in another state."}, "notes": ["A learned potential took the relaxation's first steps, and DFT finished it. No distortion of lower symmetry was looked for, except any that an order of spins or orbitals brings, so the crystal may be unstable against one.", "The hull is built from a list of measured and predicted phases of these elements, in the same method. Most of those were relaxed by a learned potential and then loosely by DFT, which in a few left the potential's cell as it was.", "In our tests the cohesive energies of 22 transition metals missed by 0.4 eV per atom on average, and a compound carries its elements' errors in proportion.", "The states at the Fermi level are averaged over about 0.1 eV.", "A label such as Se1 counts that element's sites, in the structure's order.", "The formation energy is relative to fcc Ag, fcc Ca and trigonal Se.", "Our list of phases has no other structure of this formula, so none was compared."], "values": {"formation_energy_eV_per_atom": -1.123, "energy_above_hull_meV_per_atom": 95, "cohesive_energy_eV_per_atom": 3.62, "band_gap_eV": 0.0, "states_at_fermi_level_per_eV_per_atom": 0.36, "unenhanced_sommerfeld_coefficient_mJ_per_K2_per_mol_of_atoms": 0.84, "density_g_per_cm3": 5.4, "volume_Å3_per_atom": 23.51, "magnetic_order": "none", "dimensions_of_bonding": 3, "is_polar": false, "nearest_neighbours_Å": {"Ag–Se": 2.86, "Ca–Se": 2.86}, "neighbours": {"Ag": "6 Se (2 at 2.86 and 4 at 2.87 Å) [AgSe₆ octahedron]", "Ca": "6 Se (2 at 2.86 and 4 at 2.87 Å) [CaSe₆ octahedron]", "Se1": "2 Ag at 2.86 Å and 4 Ca at 2.87 Å", "Se2": "2 Ca at 2.86 Å and 4 Ag at 2.87 Å"}, "lowest_mixture_of_other_formulas": [{"formula": "CaSe", "space_group": "Fm-3m", "share_of_atoms": 0.5, "formation_energy_eV_per_atom": -2.324, "structure_is_from": "the Materials Project"}, {"formula": "AgSe2", "space_group": "Pnnm", "share_of_atoms": 0.25, "formation_energy_eV_per_atom": -0.088, "structure_is_by_analogy": true}, {"formula": "Ag2Se", "space_group": "P2_12_12_1", "share_of_atoms": 0.25, "formation_energy_eV_per_atom": -0.132, "structure_is_from": "the Materials Project"}], "energy_above_that_mixture_meV_per_atom": 95}, "structure": {"cell": {"a": 4.053, "c": 5.727}, "sites": [["Ag", "1a", 0, 0, 0], ["Ca", "1d", 0.5, 0.5, 0.5], ["Se", "1b", 0, 0, 0.5], ["Se", "1c", 0.5, 0.5, 0]], "relaxed_in": "r²SCAN", "before_relaxation": {"source": "a calculated one from the Open Quantum Materials Database", "space_group": "P4/mmm", "cell": {"a": 4.07, "c": 5.744}, "sites": [["Ag", "1a", 0, 0, 0], ["Ca", "1d", 0.5, 0.5, 0.5], ["Se", "1b", 0, 0, 0.5], ["Se", "1c", 0.5, 0.5, 0]]}}, "notes_on_the_results": {"notes": ["Through its 6 Se, Ag shares edges with 4 Ag and 8 Ca, and corners with 6 Ag (Ag–Se–Ag 180°). Through its 6 Se, Ca shares edges with 8 Ag and 4 Ca, and corners with 6 Ca (Ca–Se–Ca 180°).", "No lower state came from starting with parallel or opposed spins. The first, coarse run had moments, which died in the relaxation."]}, "run_times": {"relaxation_and_ground_state": ["The learned potential PET-MAD, first guess at the structure, which DFT may not use (4 atoms): 13 s on 4 vCPUs (AMD EPYC).", "r²SCAN single point, 13 runs: from 5 s (4 atoms, 360 k-points, light settings) to 15 s (8 atoms, 180 k-points, spin-polarised, light settings) on 4 vCPUs (Intel Xeon), summing to 2.0 min.", "r²SCAN relaxation, 2 runs (4 atoms, 392 k-points, spin-polarised, 4 steps): 14 to 23 s each on 4 vCPUs (Intel Xeon).", "r²SCAN relaxation (4 atoms, 2,048 k-points, 4 steps): 14 s on 16 vCPUs (Intel Xeon).", "r²SCAN single point with band energies (4 atoms, 490 k-points, bands at 205 k-points): 9 s on 4 vCPUs (Intel Xeon).", "Together these used 16 vCPU-minutes."]}}